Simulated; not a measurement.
{"formula": "FeCo2Ni3", "space_group": "P2_1/m", "property": "magnetic ground state among collinear orders", "method": {"name": "r²SCAN", "program": "dft", "known_error": "On metals of V to Ni other than oxides and halides in our tests, it told rightly whether a magnet has a net moment or is an antiferromagnet in 82 of 96, made strong magnets' net moments 14% too large on average, and gave moments to 13 of 22 that have no magnetic order. Its competing phases and elements may have used any of our builds. Put on one zero, their energies agreed within 0.13 meV per atom in nine of ten, but about one magnetic run in fifty ended in another state."}, "notes": ["The moments are spins alone, and a site's is that within a sphere whose radius is about 0.4 of its atom's shortest bond.", "A label such as Co1 counts that element's sites, in the structure's order.", "Moments that are too large can reverse the polarisation's sign, as they do in iron.", "r²SCAN puts the magnetic metals Cr, Fe and Co too low in energy beside many of their compounds, so one that has been made can seem unstable, most of all where that element is among its competing phases.", "In our tests r²SCAN made most magnetic metals' net moments too large, a few by over half. A weak moment can be several times too large, and even a large one may not be real."], "caution": "Some of these results are doubtful; see the notes after them.", "values": {"magnetic_order": "ferromagnetic", "kind_of_order_is_decided_in_this_method": true, "net_moment_μB_per_formula_unit": 8.61, "magnetisation_T": 1.54, "site_moments_μB": {"Fe": 2.96, "Co1": 1.95, "Co2": 1.95, "Ni1": 0.78, "Ni2": 0.76, "Ni3": 0.77}, "spin_polarisation_at_fermi_level_percent": -69, "list_of_orders": [{"order": "parallel spins", "energy_meV_per_magnetic_atom": 0}, {"order": "spins opposed in all of the Co2–Co2 pairs at 2.44 Å, none of the Co1–Fe pairs at 2.46 Å, none at 2.52 Å and 1/3 of the Co1–Co2 pairs at 4.30 Å", "energy_meV_per_magnetic_atom": 58}, {"order": "spins opposed in none of the Co2–Co2 pairs at 2.44 Å, none of the Co1–Fe pairs at 2.46 Å, none at 2.52 Å and all of the Co1–Co2 pairs at 4.30 Å", "energy_meV_per_magnetic_atom": 62}, {"order": "Co opposed to Fe (spins opposed in none of the Co2–Co2 pairs at 2.44 Å, all of the Co1–Fe pairs at 2.46 Å, all at 2.52 Å and none of the Co1–Co2 pairs at 4.30 Å)", "energy_meV_per_magnetic_atom": 162}]}, "structure": {"cell": {"a": 7.083, "b": 2.468, "c": 7.43, "beta": 90.92}, "sites": [["Fe", "2e", 0.1256, 0.25, 0.2484], ["Co", "2e", 0.1333, 0.25, 0.9176], ["Co", "2e", 0.6217, 0.25, 0.5826], ["Ni", "2e", 0.1284, 0.25, 0.5825], ["Ni", "2e", 0.6252, 0.25, 0.2506], ["Ni", "2e", 0.6231, 0.25, 0.9156]], "relaxed_in": "r²SCAN", "starting_structure": "a calculated one from the Alexandria database"}, "ground_state": {"method": "r²SCAN", "program": "dft", "energy_above_hull_meV_per_atom": 84}, "notes_on_the_results": {"notes": ["By their coarse meshes of k-points, the list's energies can be several meV off.", "The polarisation is averaged over about 0.1 eV, and is negative since it favours the minority spin.", "This is the lowest state found from 37 collinear starts. The list's distances and energies, per Fe or Co or Ni atom, are from rougher runs with fewer k-points, on the structure relaxed from parallel spins. With the two compared states relaxed and with the full k-points, the best other state lies 53 meV per Fe or Co or Ni atom higher. The list leaves out further states, from +66 up."]}}